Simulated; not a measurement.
{"formula": "Pd2Cu4Au3", "space_group": "C2/m", "property": "Bader charges", "method": {"name": "r²SCAN, with Bader's analysis of the density", "program": "our DFT code", "known_error": "In our tests on over 100 crystals, our DFT code's and VASP's mean charges of an element differed by 0.01 e in the median, and by about 0.3 e at most, in perchlorates, where our DFT code's match a calculation with all the electrons."}, "notes": ["Sites are numbered by element in the order of the structure's list, and are given only where an element's atoms differ by 0.05 e or more.", "A Bader charge is not an oxidation state: in a salt it's usually smaller, and in an alloy it also counts how the atoms share the space.", "Our own script averages the atoms' charges, and gives any maximum of the density on a bond between two like atoms of a non-metal or metalloid to those atoms.", "Electrons between the atoms, as in an electride, count as an atom's unless the density has a maximum there.", "The values leave out spin–orbit coupling."], "values": {"mean_charges_e": {"Pd": -0.16, "Cu": 0.33, "Au": -0.33}, "charges_of_unlike_sites_e": {"Au1": -0.41, "Au2": -0.29}, "mean_basin_volumes_Å3": {"Pd": 15.6, "Cu": 11.1, "Au": 17.8}}, "structure": {"cell": {"a": 8.251, "b": 3.973, "c": 8.08, "beta": 103.18}, "sites": [["Pd", "4i", 0.3352, 0, 0.784], ["Cu", "4i", 0.0009, 0, 0.3318], ["Cu", "4i", 0.3322, 0, 0.1064], ["Au", "2a", 0, 0, 0], ["Au", "4i", 0.3337, 0, 0.4303]], "relaxed_in": "r²SCAN", "starting_structure": "a calculated one from the Alexandria database"}, "ground_state": {"method": "r²SCAN", "program": "our DFT code", "energy_above_hull_meV_per_atom": 19, "magnetic_order": "none"}, "run_times": {"this_property": ["Our DFT code, r²SCAN single point with Bader charges (9 atoms, 768 k-points): 15 s on 16 vCPUs (AMD EPYC)."]}}